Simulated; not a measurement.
{"formula": "Mg2Cu2Zn", "space_group": "Immm", "property": "electric field gradients and quadrupole couplings", "method": {"name": "r²SCAN", "program": "dft", "known_error": "In our tests on 74 crystals, 83 quadrupole couplings of various elements lay typically 10% from the measured ones, and within 25% four times in five, though small ones can be far off."}, "notes": ["The gradients are for atoms at rest. Vzz is the tensor's principal value of largest size. A coupling is the size of eQVzz/h, for the isotope's tabulated quadrupole moment Q (Stone, IAEA, INDC(NDS)-0833, 2021)."], "caution": "Some of these results are doubtful; see the notes after them.", "values": {"sites": {"Mg": {"Vzz_1e21_V_per_m2": -0.8, "asymmetry": 0.43, "isotope": "25Mg", "quadrupole_coupling_size_MHz": 3.86, "highest_NQR_line_MHz": 1.12}, "Cu": {"Vzz_1e21_V_per_m2": -4.44, "asymmetry": 0.93, "Vzz_axis": "along b (towards a neighbouring Cu)", "isotope": "63Cu", "quadrupole_coupling_size_MHz": 23.6, "highest_NQR_line_MHz": 13.4}, "Zn": {"Vzz_1e21_V_per_m2": 6.97, "asymmetry": 0.63, "isotope": "67Zn", "quadrupole_coupling_size_MHz": 20.6, "highest_NQR_line_MHz": 5.78}}}, "structure": {"cell": {"a": 4.05, "b": 5.076, "c": 7.734}, "sites": [["Mg", "4i", 0, 0, 0.3059], ["Cu", "4g", 0, 0.2622, 0], ["Zn", "2b", 0, 0.5, 0.5]], "relaxed_in": "r²SCAN", "starting_structure": "a calculated one from the Alexandria database"}, "ground_state": {"method": "r²SCAN", "program": "dft", "energy_above_hull_meV_per_atom": 65, "magnetic_order": "none"}, "notes_on_the_results": {"notes": ["By Löwdin's projections, Cu's d orbitals hold 9.84 electrons, and dxy + dx²−y² − (dxz + dyz)/2 − dz² is +0.02, with z along the axis of Vzz. These counts move charge from anions to cations, so they compare only between sites with like neighbours, and to about 0.03 electron. A positive imbalance makes Vzz more positive, but uneven p orbitals, which aren't counted, often outweigh it.", "At Mg and Zn, a coarser mesh of k-points may change the gradient by up to a quarter, or by 0.04 × 10²¹ V/m² where it is small.", "Where the asymmetry is near 1, Vzz's sign and axis say little."]}, "run_times": {"this_property": ["r²SCAN single point with electric field gradients, 2 runs (5 atoms): 12 s (5,120 k-points) and 15 s (3,072 k-points) on 16 vCPUs.", "r²SCAN single point (5 atoms, 1,152 k-points): 25 s on 4 vCPUs (Intel Xeon).", "Together these used 8.9 vCPU-minutes."]}}